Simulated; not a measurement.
{"formula": "AgBi2O3F", "space_group": "P2_1/m", "property": "orbital make-up of the electronic states", "method": {"name": "r²SCAN+rVV10, with Löwdin's projections of the states", "program": "our DFT code", "known_error": "In our tests on 61 crystals, our DFT code and VASP agreed within 0.05 eV on a centre and 1 point on a share nine times in ten, but another choice of orbitals often changes a share by 10 to 60% of itself, and typically moves a centre by 0.1 eV, or by 0.3 for an early metal's d and 0.7 for a metal's p."}, "notes": ["Our DFT code projects the states on free atoms' orbitals, made orthogonal by Löwdin's method, and our own script averages over energy, so counts and shares are approximate.", "A shell's centre is the mean energy of the middle 80% of its filled states, over all its element's atoms, and its marks are the means around their 10% and 90% points. Its count includes its share of the bonds, so a formally empty shell has one too.", "What a shell has below the lowest energy that is counted, as in the 2s bands of N, O and F, is left out, so its count can be short.", "Energies are from the valence-band top, and states are counted down to −12 eV, or −17 for Bi 6s. A shell may have gaps between its marks, so its centre is a mean and needn't be a level. Weight in a distant band can pull a mark far out, and the centre too.", "The shares of the highest filled and the lowest empty state are means over any states that are degenerate with them. Those within 0.3 eV can differ, since a flatter band nearby can outweigh that state.", "The rest of the states lies in shells that aren't named, such as most elements' outer s, or in no orbital, as between the atoms. Most metals' empty p shells aren't projected on, so their neighbours' counts and shares take in part of that weight.", "These states are calculated without spin–orbit coupling, which would split Bi 6p.", "The remaining notes are on the crystal's structure and ground state.", "r²SCAN+rVV10 puts Cu's and Ag's filled d levels too high, so such a compound's gap is typically 0.8 to 1.5 eV too narrow, and can close.", "With spin–orbit coupling a gap in r²SCAN+rVV10 is usually too narrow, so it needn't be nearer the real one than the gap without."], "structure": {"cell": {"a": 7.61, "b": 3.542, "c": 8.478, "beta": 100.89}, "sites": [["Ag", "2e", 0.0587, 0.25, 0.3776], ["Bi", "2e", 0.1947, 0.25, 0.9851], ["Bi", "2e", 0.5783, 0.25, 0.3243], ["O", "2e", 0.3146, 0.25, 0.5308], ["O", "2e", 0.8053, 0.25, 0.2111], ["O", "2e", 0.9161, 0.25, 0.8816], ["F", "2e", 0.5188, 0.25, 0.8729]], "relaxed_in": "r²SCAN+rVV10", "starting_structure": "a calculated one from the Open Quantum Materials Database"}, "values": {"filled_shells": {"Ag 4d": {"electrons_per_atom": 9.8, "centre_eV": -2.62, "lower_mark_eV": -4.1, "upper_mark_eV": -1.1}, "Bi 6s": {"electrons_per_atom": 1.7, "centre_eV": -8.73, "lower_mark_eV": -10.6, "upper_mark_eV": -1.4}, "Bi 6p": {"electrons_per_atom": 1.3, "centre_eV": -4.22, "lower_mark_eV": -5.8, "upper_mark_eV": -1.4}, "O 2p": {"electrons_per_atom": 5.0, "centre_eV": -3.16, "lower_mark_eV": -6.2, "upper_mark_eV": -1.1}, "F 2p": {"electrons_per_atom": 5.7, "centre_eV": -4.36, "lower_mark_eV": -5.8, "upper_mark_eV": -2.5}}, "shares_within_0.3_eV_of_the_valence_band_top_percent": {"Ag 4d": 43, "O 2p": 41, "Bi 6s": 4, "Bi 6p": 3, "F 2p": 1, "the rest": 7}, "shares_within_0.3_eV_of_the_conduction_band_bottom_percent": {"Bi 6p": 63, "O 2p": 12, "Ag 4d": 4, "Bi 6s": 3, "F 2p": 3, "the rest": 16}, "shares_of_the_highest_filled_state_percent": {"O 2p": 45, "Ag 4d": 38, "Bi 6s": 7, "Bi 6p": 2, "F 2p": 1, "the rest": 7}, "shares_of_the_lowest_empty_state_percent": {"Bi 6p": 62, "O 2p": 11, "Ag 4d": 5, "F 2p": 3, "Bi 6s": 2, "the rest": 16}}, "ground_state": {"method": "r²SCAN+rVV10", "program": "our DFT code", "energy_above_hull_meV_per_atom": 50, "magnetic_order": "none"}, "run_times": {"this_property": ["Our DFT code, r²SCAN+rVV10 single point with density of states (14 atoms, 84 k-points, 896-point k-mesh for the density of states): 30 s on 16 vCPUs (AMD EPYC)."]}}